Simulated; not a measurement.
{"material": "amorphous La₂Sr₂O₅ on GaN", "family": "amorphous insulators on GaN and silicon carbide", "design": {"channel": "GaN", "host": "Sr", "guest": "La", "share": 0.5, "nitrogen": 0}, "what": "one periodic stack of amorphous La₂Sr₂O₅ and GaN(0001), with two interfaces", "formula": "Ga120La22Sr22H18N120O64", "method": "Quenched from the melt with the learned potential PET-MAD, and partly relaxed in r²SCAN with the channel's inner planes held. The barriers use this stack's line-up, HSE06 edges for the channel, and dielectric-dependent PBE0 edges for the vibrating glass. The channel is two mirrored halves, whose backs are capped with hydrogen and face each other across a gap.", "check_against_measurements": {"summary": "Barriers for holes were compared with 18 photoemission values from three groups, mostly of simple oxides on GaN. A change of insulator within one group's values was 0.63 eV off, against 1.03 eV for predicting no change, but among the metal oxides alone it was hardly better than predicting no change. Barriers for electrons failed the same check (1.6 eV off, no better than no change), and oxynitrides, the interface's own dipole and the other properties are unchecked.", "properties": {"barrier for holes": {"bar": "missed, with an error in a change of 0.63 eV, where 0.5 was allowed and predicting no change gives 1.03", "least_change_taken_as_resolved": "0.65 eV"}}, "failed": {"barrier for electrons": "an error in a change of 1.63 eV, against a bar of 0.50 and 1.60 for predicting no change"}}, "known_limit": "Against 12 measured cases on GaN and SiC, ten of this method's conduction edges were within about 0.8 eV, as often high as low. MgO's was about 3 eV too low, and that of an oxide of Al and Ti 1.5 eV too high. So a change in the barrier for electrons between insulators was no better than predicting none.", "caveats": ["By our own rule, a cell is partly crystallised if its cations' strongest Bragg peak is over half a perfect crystal's. Glassy ones have 0.15 to 0.4 of it, and some lie between.", "The hybrid's gaps of these glasses can miss those of real films by about 2 eV either way. Silica's is 9.9 eV against a measured 8.9 (Afanas'ev and Stesmans, 2000), and MgO's barriers on GaN are 2.3 eV for holes and 0.1 for electrons, against a measured 1.2 and 2.8 (Supardan and colleagues, 2019)."], "against_photoemission": "This very pair wasn't compared. In the check's La₂O₃ on GaN, the barrier for holes is 0.97 eV below one group's measured value. This design may miss by another amount.", "quench_ps": 14.1, "partly_crystallised": false, "strongest_bragg_peak_of_the_cations": 0.258, "barriers_ev": {"electrons": 1.427, "holes": -0.041}, "r2scan_gap_at_one_k_point_ev": 1.717, "largest_force_left_ev_angstrom": 0.078, "structure_from_learned_potential": {"lattice_angstrom": [[9.567, 5.524, 0.0], [-9.567, 5.524, 0.0], [0.0, 0.0, 49.703]], "sites_fractional": [["Ga", 0.0019, 0.5013, 0.569], ["Ga", 0.172, 0.8352, 0.5663], ["Ga", 0.9913, 0.9876, 0.5668], ["Ga", 0.1638, 0.3313, 0.5646], ["Ga", 0.3451, 0.6677, 0.5659], ["Ga", 0.3302, 0.1679, 0.566], ["Ga", 0.4946, 0.4998, 0.5551], ["Ga", 0.6633, 0.8325, 0.552], ["Ga", 0.507, 1.0, 0.5644], ["Ga", 0.6671, 0.3267, 0.5654], ["Ga", 0.8187, 0.6597, 0.5647], ["Ga", 0.834, 0.1664, 0.5675], ["N", 0.1725, 0.6659, 0.5541], ["N", 0.3384, 0.0044, 0.5527], ["N", 0.159, 0.1591, 0.5528], ["N", 0.3273, 0.4964, 0.5497], ["N", 0.4967, 0.8329, 0.5489], ["N", 0.5008, 0.3339, 0.552], ["N", 0.6621, 0.6647, 0.5478], ["N", 0.8332, 0.9998, 0.5514], ["N", 0.6707, 0.1656, 0.5514], ["N", 0.8327, 0.4982, 0.5533], ["N", 0.9957, 0.8245, 0.553], ["N", 0.9974, 0.3337, 0.5531], ["Ga", 0.1663, 0.666, 0.5138], ["Ga", 0.3335, 0.0003, 0.513], ["Ga", 0.1659, 0.1657, 0.513], ["Ga", 0.3297, 0.4997, 0.5107], ["Ga", 0.4955, 0.8333, 0.5101], ["Ga", 0.5002, 0.3301, 0.5116], ["Ga", 0.6683, 0.6654, 0.5088], ["Ga", 0.8383, 0.0052, 0.5114], ["Ga", 0.6678, 0.1664, 0.5125], ["Ga", 0.8343, 0.4993, 0.5134], ["Ga", 0.0003, 0.8326, 0.5132], ["Ga", 0.9991, 0.3342, 0.5134], ["N", 0.0, 0.5, 0.4994], ["N", 0.1667, 0.8333, 0.4994], ["N", 0.0, 0.0, 0.4994], ["N", 0.1667, 0.3333, 0.4994], ["N", 0.3333, 0.6667, 0.4994], ["N", 0.3333, 0.1667, 0.4994], ["N", 0.5, 0.5, 0.4994], ["N", 0.6667, 0.8333, 0.4994], ["N", 0.5, 0.0, 0.4994], ["N", 0.6667, 0.3333, 0.4994], ["N", 0.8333, 0.6667, 0.4994], ["N", 0.8333, 0.1667, 0.4994], ["Ga", 0.0, 0.5, 0.46], ["Ga", 0.1667, 0.8333, 0.46], ["Ga", 0.0, 0.0, 0.46], ["Ga", 0.1667, 0.3333, 0.46], ["Ga", 0.3333, 0.6667, 0.46], ["Ga", 0.3333, 0.1667, 0.46], ["Ga", 0.5, 0.5, 0.46], ["Ga", 0.6667, 0.8333, 0.46], ["Ga", 0.5, 0.0, 0.46], ["Ga", 0.6667, 0.3333, 0.46], ["Ga", 0.8333, 0.6667, 0.46], ["Ga", 0.8333, 0.1667, 0.46], ["N", 0.1667, 0.6667, 0.4471], ["N", 0.3333, 1.0, 0.4471], ["N", 0.1667, 0.1667, 0.4471], ["N", 0.3333, 0.5, 0.4471], ["N", 0.5, 0.8333, 0.4471], ["N", 0.5, 0.3333, 0.4471], ["N", 0.6667, 0.6667, 0.4471], ["N", 0.8333, 1.0, 0.4471], ["N", 0.6667, 0.1667, 0.4471], ["N", 0.8333, 0.5, 0.4471], ["N", 0.0, 0.8333, 0.4471], ["N", 1.0, 0.3333, 0.4471], ["Ga", 0.1667, 0.6667, 0.4077], ["Ga", 0.3333, 1.0, 0.4077], ["Ga", 0.1667, 0.1667, 0.4077], ["Ga", 0.3333, 0.5, 0.4077], ["Ga", 0.5, 0.8333, 0.4077], ["Ga", 0.5, 0.3333, 0.4077], ["Ga", 0.6667, 0.6667, 0.4077], ["Ga", 0.8333, 1.0, 0.4077], ["Ga", 0.6667, 0.1667, 0.4077], ["Ga", 0.8333, 0.5, 0.4077], ["Ga", 0.0, 0.8333, 0.4077], ["Ga", 1.0, 0.3333, 0.4077], ["N", 0.0, 0.5, 0.3949], ["N", 0.1667, 0.8333, 0.3949], ["N", 0.0, 0.0, 0.3949], ["N", 0.1667, 0.3333, 0.3949], ["N", 0.3333, 0.6667, 0.3949], ["N", 0.3333, 0.1667, 0.3949], ["N", 0.5, 0.5, 0.3949], ["N", 0.6667, 0.8333, 0.3949], ["N", 0.5, 0.0, 0.3949], ["N", 0.6667, 0.3333, 0.3949], ["N", 0.8333, 0.6667, 0.3949], ["N", 0.8333, 0.1667, 0.3949], ["Ga", 0.0, 0.5, 0.3555], ["Ga", 0.1667, 0.8333, 0.3555], ["Ga", 0.0, 0.0, 0.3555], ["Ga", 0.1667, 0.3333, 0.3555], ["Ga", 0.3333, 0.6667, 0.3555], ["Ga", 0.3333, 0.1667, 0.3555], ["Ga", 0.5, 0.5, 0.3555], ["Ga", 0.6667, 0.8333, 0.3555], ["Ga", 0.5, 0.0, 0.3555], ["Ga", 0.6667, 0.3333, 0.3555], ["Ga", 0.8333, 0.6667, 0.3555], ["Ga", 0.8333, 0.1667, 0.3555], ["N", 0.1667, 0.6667, 0.3426], ["N", 0.3333, 1.0, 0.3426], ["N", 0.1667, 0.1667, 0.3426], ["N", 0.3333, 0.5, 0.3426], ["N", 0.5, 0.8333, 0.3426], ["N", 0.5, 0.3333, 0.3426], ["N", 0.6667, 0.6667, 0.3426], ["N", 0.8333, 1.0, 0.3426], ["N", 0.6667, 0.1667, 0.3426], ["N", 0.8333, 0.5, 0.3426], ["N", 0.0, 0.8333, 0.3426], ["N", 1.0, 0.3333, 0.3426], ["H", 0.3333, 1.0, 0.3221], ["H", 0.1667, 0.1667, 0.3221], ["H", 0.3333, 0.5, 0.3221], ["H", 0.5, 0.8333, 0.3221], ["H", 0.6667, 0.6667, 0.3221], ["H", 0.6667, 0.1667, 0.3221], ["H", 0.8333, 0.5, 0.3221], ["H", 0.0, 0.8333, 0.3221], ["H", 1.0, 0.3333, 0.3221], ["Ga", 0.0046, 0.5143, 0.9975], ["Ga", 0.1674, 0.8331, 0.0084], ["Ga", 0.0096, 0.9963, 0.9989], ["Ga", 0.1517, 0.3255, 0.9988], ["Ga", 0.3477, 0.665, 0.9979], ["Ga", 0.3426, 0.1846, 0.9995], ["Ga", 0.5002, 0.4989, 0.0077], ["Ga", 0.6713, 0.8459, 0.9972], ["Ga", 0.4889, 0.9902, 0.9987], ["Ga", 0.6801, 0.3311, 0.9977], ["Ga", 0.8223, 0.659, 0.9967], ["Ga", 0.8349, 0.1683, 0.0069], ["N", 0.1802, 0.6701, 0.0127], ["N", 0.3321, 0.0087, 0.0129], ["N", 0.1684, 0.1682, 0.0125], ["N", 0.3259, 0.4898, 0.0129], ["N", 0.5032, 0.8342, 0.0127], ["N", 0.5156, 0.3382, 0.014], ["N", 0.665, 0.6744, 0.0123], ["N", 0.8438, 0.0032, 0.0126], ["N", 0.6599, 0.1565, 0.0129], ["N", 0.8348, 0.5027, 0.012], ["N", 0.9929, 0.8227, 0.0132], ["N", 0.9963, 0.3429, 0.0136], ["Ga", 0.1682, 0.6643, 0.0526], ["Ga", 0.3355, 0.0033, 0.0529], ["Ga", 0.1669, 0.1669, 0.0518], ["Ga", 0.3305, 0.4988, 0.0528], ["Ga", 0.5006, 0.8333, 0.0517], ["Ga", 0.5023, 0.3323, 0.0532], ["Ga", 0.669, 0.67, 0.0524], ["Ga", 0.8344, 0.9985, 0.0526], ["Ga", 0.6641, 0.1657, 0.0527], ["Ga", 0.8335, 0.5005, 0.0513], ["Ga", 0.9966, 0.8316, 0.0528], ["Ga", 0.0012, 0.3364, 0.0529], ["N", 0.0, 0.5, 0.0651], ["N", 0.1667, 0.8333, 0.0651], ["N", 0.0, 0.0, 0.0651], ["N", 0.1667, 0.3333, 0.0651], ["N", 0.3333, 0.6667, 0.0651], ["N", 0.3333, 0.1667, 0.0651], ["N", 0.5, 0.5, 0.0651], ["N", 0.6667, 0.8333, 0.0651], ["N", 0.5, 0.0, 0.0651], ["N", 0.6667, 0.3333, 0.0651], ["N", 0.8333, 0.6667, 0.0651], ["N", 0.8333, 0.1667, 0.0651], ["Ga", 0.0, 0.5, 0.1045], ["Ga", 0.1667, 0.8333, 0.1045], ["Ga", 0.0, 0.0, 0.1045], ["Ga", 0.1667, 0.3333, 0.1045], ["Ga", 0.3333, 0.6667, 0.1045], ["Ga", 0.3333, 0.1667, 0.1045], ["Ga", 0.5, 0.5, 0.1045], ["Ga", 0.6667, 0.8333, 0.1045], ["Ga", 0.5, 0.0, 0.1045], ["Ga", 0.6667, 0.3333, 0.1045], ["Ga", 0.8333, 0.6667, 0.1045], ["Ga", 0.8333, 0.1667, 0.1045], ["N", 0.1667, 0.6667, 0.1174], ["N", 0.3333, 1.0, 0.1174], ["N", 0.1667, 0.1667, 0.1174], ["N", 0.3333, 0.5, 0.1174], ["N", 0.5, 0.8333, 0.1174], ["N", 0.5, 0.3333, 0.1174], ["N", 0.6667, 0.6667, 0.1174], ["N", 0.8333, 1.0, 0.1174], ["N", 0.6667, 0.1667, 0.1174], ["N", 0.8333, 0.5, 0.1174], ["N", 0.0, 0.8333, 0.1174], ["N", 1.0, 0.3333, 0.1174], ["Ga", 0.1667, 0.6667, 0.1568], ["Ga", 0.3333, 1.0, 0.1568], ["Ga", 0.1667, 0.1667, 0.1568], ["Ga", 0.3333, 0.5, 0.1568], ["Ga", 0.5, 0.8333, 0.1568], ["Ga", 0.5, 0.3333, 0.1568], ["Ga", 0.6667, 0.6667, 0.1568], ["Ga", 0.8333, 1.0, 0.1568], ["Ga", 0.6667, 0.1667, 0.1568], ["Ga", 0.8333, 0.5, 0.1568], ["Ga", 0.0, 0.8333, 0.1568], ["Ga", 1.0, 0.3333, 0.1568], ["N", 0.0, 0.5, 0.1696], ["N", 0.1667, 0.8333, 0.1696], ["N", 0.0, 0.0, 0.1696], ["N", 0.1667, 0.3333, 0.1696], ["N", 0.3333, 0.6667, 0.1696], ["N", 0.3333, 0.1667, 0.1696], ["N", 0.5, 0.5, 0.1696], ["N", 0.6667, 0.8333, 0.1696], ["N", 0.5, 0.0, 0.1696], ["N", 0.6667, 0.3333, 0.1696], ["N", 0.8333, 0.6667, 0.1696], ["N", 0.8333, 0.1667, 0.1696], ["Ga", 0.0, 0.5, 0.209], ["Ga", 0.1667, 0.8333, 0.209], ["Ga", 0.0, 0.0, 0.209], ["Ga", 0.1667, 0.3333, 0.209], ["Ga", 0.3333, 0.6667, 0.209], ["Ga", 0.3333, 0.1667, 0.209], ["Ga", 0.5, 0.5, 0.209], ["Ga", 0.6667, 0.8333, 0.209], ["Ga", 0.5, 0.0, 0.209], ["Ga", 0.6667, 0.3333, 0.209], ["Ga", 0.8333, 0.6667, 0.209], ["Ga", 0.8333, 0.1667, 0.209], ["N", 0.1667, 0.6667, 0.2219], ["N", 0.3333, 1.0, 0.2219], ["N", 0.1667, 0.1667, 0.2219], ["N", 0.3333, 0.5, 0.2219], ["N", 0.5, 0.8333, 0.2219], ["N", 0.5, 0.3333, 0.2219], ["N", 0.6667, 0.6667, 0.2219], ["N", 0.8333, 1.0, 0.2219], ["N", 0.6667, 0.1667, 0.2219], ["N", 0.8333, 0.5, 0.2219], ["N", 0.0, 0.8333, 0.2219], ["N", 1.0, 0.3333, 0.2219], ["H", 0.3333, 1.0, 0.2424], ["H", 0.1667, 0.1667, 0.2424], ["H", 0.3333, 0.5, 0.2424], ["H", 0.5, 0.8333, 0.2424], ["H", 0.6667, 0.6667, 0.2424], ["H", 0.6667, 0.1667, 0.2424], ["H", 0.8333, 0.5, 0.2424], ["H", 0.0, 0.8333, 0.2424], ["H", 1.0, 0.3333, 0.2424], ["O", 0.6667, 0.8368, 0.6567], ["La", 0.6239, 0.569, 0.8052], ["La", 0.1158, 0.6406, 0.8742], ["O", 0.7639, 0.636, 0.9613], ["O", 0.2641, 0.1118, 0.6588], ["O", 0.7428, 0.6419, 0.5987], ["O", 0.7144, 0.4131, 0.7917], ["O", 0.1456, 0.3016, 0.7253], ["Sr", 0.8445, 0.3801, 0.829], ["Sr", 0.1779, 0.508, 0.9375], ["O", 0.5929, 0.3852, 0.9143], ["Sr", 0.1647, 0.8329, 0.9411], ["O", 0.3362, 0.1933, 0.6027], ["Sr", 0.933, 0.221, 0.7598], ["Sr", 0.1873, 0.5495, 0.7254], ["La", 0.7892, 0.6712, 0.8694], ["O", 0.8087, 0.484, 0.8674], ["La", 0.5526, 0.4403, 0.6196], ["O", 0.9514, 0.7774, 0.7861], ["O", 0.8066, 0.007, 0.7321], ["O", 0.9501, 0.9585, 0.6031], ["La", 0.906, 0.8691, 0.7461], ["O", 0.6754, 0.752, 0.7725], ["O", 0.7103, 0.171, 0.671], ["La", 0.2568, 0.2018, 0.7502], ["O", 0.6219, 0.7032, 0.9089], ["O", 0.2692, 0.7298, 0.9134], ["O", 0.9682, 0.0727, 0.911], ["Sr", 0.6434, 0.2629, 0.7109], ["O", 0.0805, 0.2912, 0.9646], ["La", 0.6861, 0.8907, 0.6151], ["O", 0.6113, 0.1702, 0.8371], ["Sr", 0.7393, 0.6666, 0.6779], ["O", 0.2855, 0.0519, 0.9166], ["O", 0.1401, 0.9739, 0.7289], ["O", 0.5419, 0.0757, 0.7458], ["Sr", 0.3105, 0.3379, 0.6854], ["La", 0.5015, 0.1618, 0.9368], ["O", 0.0943, 0.3065, 0.6574], ["O", 0.0352, 0.102, 0.8445], ["O", 0.4245, 0.9491, 0.9637], ["O", 0.3143, 0.0843, 0.7865], ["La", 0.1837, 0.9066, 0.6857], ["La", 0.5017, 0.8388, 0.9294], ["O", 0.3906, 0.266, 0.9655], ["La", 0.3873, 0.0239, 0.6249], ["O", 0.4125, 0.4847, 0.6468], ["La", 0.541, 0.2791, 0.8687], ["Sr", 0.5422, 0.5518, 0.7395], ["Sr", 0.896, 0.5483, 0.7572], ["O", 0.9557, 0.7474, 0.9085], ["O", 0.4249, 0.8722, 0.7951], ["Sr", 0.2855, 0.89, 0.7531], ["Sr", 0.9222, 0.1992, 0.6952], ["O", 0.6398, 0.2945, 0.6019], ["La", 0.1234, 0.1536, 0.6271], ["La", 0.4974, 0.8454, 0.6874], ["O", 0.56, 0.474, 0.8484], ["Sr", 0.8437, 0.5016, 0.9287], ["O", 0.4553, 0.3201, 0.7208], ["La", 0.8473, 0.8531, 0.9337], ["La", 0.6034, 0.9121, 0.7624], ["O", 0.7012, 0.908, 0.9619], ["La", 0.1301, 0.8009, 0.811], ["Sr", 0.8512, 0.1869, 0.9348], ["O", 0.1891, 0.8605, 0.6028], ["O", 0.0296, 0.7917, 0.8512], ["Sr", 0.5528, 0.9206, 0.8384], ["O", 0.7413, 0.0751, 0.7929], ["O", 0.4071, 0.4396, 0.7843], ["O", 0.6213, 0.065, 0.9147], ["O", 0.8949, 0.3691, 0.7269], ["O", 0.6775, 0.7624, 0.8373], ["O", 0.3992, 0.6417, 0.9635], ["La", 0.8042, 0.3076, 0.6331], ["O", 0.422, 0.6651, 0.5987], ["O", 0.3533, 0.8563, 0.6566], ["Sr", 0.2742, 0.5967, 0.8075], ["O", 0.4401, 0.6359, 0.7079], ["O", 0.9986, 0.4186, 0.9026], ["O", 0.8295, 0.1433, 0.6043], ["O", 0.2914, 0.7968, 0.7109], ["Sr", 0.4259, 0.5741, 0.8698], ["Sr", 0.0775, 0.2791, 0.8778], ["O", 0.0339, 0.5802, 0.9631], ["O", 0.3366, 0.7283, 0.8536], ["O", 0.9987, 0.5069, 0.6064], ["O", 0.2319, 0.416, 0.8414], ["O", 0.7171, 0.4692, 0.6497], ["O", 0.9778, 0.7936, 0.6664], ["O", 0.0615, 0.1235, 0.7803], ["O", 0.5323, 0.974, 0.6], ["O", 0.1873, 0.3532, 0.6008], ["O", 0.7901, 0.6533, 0.7258], ["La", 0.2367, 0.2344, 0.8192], ["O", 0.7192, 0.2999, 0.9631], ["Sr", 0.9617, 0.7109, 0.6222], ["Sr", 0.1251, 0.9986, 0.878], ["La", 0.2487, 0.5311, 0.6301], ["O", 0.3261, 0.1539, 0.8513], ["O", 0.0408, 0.9629, 0.9641], ["Sr", 0.8751, 0.9562, 0.8121], ["Sr", 0.1821, 0.18, 0.938], ["La", 0.5463, 0.1609, 0.7917], ["La", 0.5093, 0.504, 0.9374], ["O", 0.0679, 0.5834, 0.8264], ["O", 0.1456, 0.6396, 0.7675], ["O", 0.3102, 0.4151, 0.9109]]}, "structure_after_r2scan": {"lattice_angstrom": [[9.567, 5.524, 0.0], [-9.567, 5.524, 0.0], [0.0, 0.0, 49.703]], "sites_fractional": [["Ga", 0.0036, 0.5027, 0.5689], ["Ga", 0.1738, 0.8373, 0.5665], ["Ga", 0.994, 0.9905, 0.5671], ["Ga", 0.1628, 0.3313, 0.5641], ["Ga", 0.3468, 0.6676, 0.5652], ["Ga", 0.3319, 0.1706, 0.566], ["Ga", 0.4939, 0.5052, 0.5579], ["Ga", 0.6627, 0.8321, 0.5536], ["Ga", 0.5073, 1.0, 0.5645], ["Ga", 0.6671, 0.3278, 0.5659], ["Ga", 0.8211, 0.6619, 0.5648], ["Ga", 0.8337, 0.1674, 0.5674], ["N", 0.1742, 0.6678, 0.554], ["N", 0.3399, 0.0064, 0.5525], ["N", 0.1602, 0.1605, 0.5525], ["N", 0.3259, 0.4955, 0.5492], ["N", 0.4975, 0.8339, 0.5487], ["N", 0.5021, 0.3386, 0.5524], ["N", 0.6628, 0.6656, 0.5482], ["N", 0.8333, 0.9999, 0.5516], ["N", 0.6704, 0.1669, 0.5514], ["N", 0.8335, 0.4994, 0.5533], ["N", 0.9973, 0.8267, 0.5529], ["N", 0.9966, 0.3343, 0.5527], ["Ga", 0.1668, 0.6663, 0.514], ["Ga", 0.334, 0.0007, 0.5132], ["Ga", 0.1659, 0.1657, 0.5132], ["Ga", 0.3305, 0.4994, 0.5108], ["Ga", 0.4962, 0.8335, 0.5103], ["Ga", 0.5005, 0.3318, 0.5124], ["Ga", 0.6677, 0.6651, 0.5095], ["Ga", 0.8378, 0.0047, 0.5119], ["Ga", 0.6677, 0.1667, 0.5127], ["Ga", 0.8342, 0.4994, 0.5137], ["Ga", 0.0004, 0.8328, 0.5135], ["Ga", 0.9988, 0.3343, 0.5135], ["N", 0.0, 0.5, 0.4994], ["N", 0.1667, 0.8333, 0.4994], ["N", 0.0, 0.0, 0.4994], ["N", 0.1667, 0.3333, 0.4994], ["N", 0.3333, 0.6667, 0.4994], ["N", 0.3333, 0.1667, 0.4994], ["N", 0.5, 0.5, 0.4994], ["N", 0.6667, 0.8333, 0.4994], ["N", 0.5, 0.0, 0.4994], ["N", 0.6667, 0.3333, 0.4994], ["N", 0.8333, 0.6667, 0.4994], ["N", 0.8333, 0.1667, 0.4994], ["Ga", 0.0, 0.5, 0.46], ["Ga", 0.1667, 0.8333, 0.46], ["Ga", 0.0, 0.0, 0.46], ["Ga", 0.1667, 0.3333, 0.46], ["Ga", 0.3333, 0.6667, 0.46], ["Ga", 0.3333, 0.1667, 0.46], ["Ga", 0.5, 0.5, 0.46], ["Ga", 0.6667, 0.8333, 0.46], ["Ga", 0.5, 0.0, 0.46], ["Ga", 0.6667, 0.3333, 0.46], ["Ga", 0.8333, 0.6667, 0.46], ["Ga", 0.8333, 0.1667, 0.46], ["N", 0.1667, 0.6667, 0.4471], ["N", 0.3333, 1.0, 0.4471], ["N", 0.1667, 0.1667, 0.4471], ["N", 0.3333, 0.5, 0.4471], ["N", 0.5, 0.8333, 0.4471], ["N", 0.5, 0.3333, 0.4471], ["N", 0.6667, 0.6667, 0.4471], ["N", 0.8333, 1.0, 0.4471], ["N", 0.6667, 0.1667, 0.4471], ["N", 0.8333, 0.5, 0.4471], ["N", 0.0, 0.8333, 0.4471], ["N", 1.0, 0.3333, 0.4471], ["Ga", 0.1667, 0.6667, 0.4077], ["Ga", 0.3333, 1.0, 0.4077], ["Ga", 0.1667, 0.1667, 0.4077], ["Ga", 0.3333, 0.5, 0.4077], ["Ga", 0.5, 0.8333, 0.4077], ["Ga", 0.5, 0.3333, 0.4077], ["Ga", 0.6667, 0.6667, 0.4077], ["Ga", 0.8333, 1.0, 0.4077], ["Ga", 0.6667, 0.1667, 0.4077], ["Ga", 0.8333, 0.5, 0.4077], ["Ga", 0.0, 0.8333, 0.4077], ["Ga", 1.0, 0.3333, 0.4077], ["N", 0.0, 0.5, 0.3949], ["N", 0.1667, 0.8333, 0.3949], ["N", 0.0, 0.0, 0.3949], ["N", 0.1667, 0.3333, 0.3949], ["N", 0.3333, 0.6667, 0.3949], ["N", 0.3333, 0.1667, 0.3949], ["N", 0.5, 0.5, 0.3949], ["N", 0.6667, 0.8333, 0.3949], ["N", 0.5, 0.0, 0.3949], ["N", 0.6667, 0.3333, 0.3949], ["N", 0.8333, 0.6667, 0.3949], ["N", 0.8333, 0.1667, 0.3949], ["Ga", 0.0, 0.5, 0.3555], ["Ga", 0.1667, 0.8333, 0.3555], ["Ga", 0.0, 0.0, 0.3555], ["Ga", 0.1667, 0.3333, 0.3555], ["Ga", 0.3333, 0.6667, 0.3555], ["Ga", 0.3333, 0.1667, 0.3555], ["Ga", 0.5, 0.5, 0.3555], ["Ga", 0.6667, 0.8333, 0.3555], ["Ga", 0.5, 0.0, 0.3555], ["Ga", 0.6667, 0.3333, 0.3555], ["Ga", 0.8333, 0.6667, 0.3555], ["Ga", 0.8333, 0.1667, 0.3555], ["N", 0.1667, 0.6667, 0.3426], ["N", 0.3333, 1.0, 0.3426], ["N", 0.1667, 0.1667, 0.3426], ["N", 0.3333, 0.5, 0.3426], ["N", 0.5, 0.8333, 0.3426], ["N", 0.5, 0.3333, 0.3426], ["N", 0.6667, 0.6667, 0.3426], ["N", 0.8333, 1.0, 0.3426], ["N", 0.6667, 0.1667, 0.3426], ["N", 0.8333, 0.5, 0.3426], ["N", 0.0, 0.8333, 0.3426], ["N", 1.0, 0.3333, 0.3426], ["H", 0.3333, 1.0, 0.3221], ["H", 0.1667, 0.1667, 0.3221], ["H", 0.3333, 0.5, 0.3221], ["H", 0.5, 0.8333, 0.3221], ["H", 0.6667, 0.6667, 0.3221], ["H", 0.6667, 0.1667, 0.3221], ["H", 0.8333, 0.5, 0.3221], ["H", 0.0, 0.8333, 0.3221], ["H", 1.0, 0.3333, 0.3221], ["Ga", 0.0031, 0.5142, 0.9977], ["Ga", 0.1672, 0.8332, 0.007], ["Ga", 0.0076, 0.9957, 0.9987], ["Ga", 0.1505, 0.3254, 0.999], ["Ga", 0.3459, 0.6643, 0.9978], ["Ga", 0.3412, 0.1844, 0.9994], ["Ga", 0.4994, 0.4983, 0.0063], ["Ga", 0.6694, 0.8451, 0.9971], ["Ga", 0.4886, 0.9903, 0.9983], ["Ga", 0.6786, 0.3309, 0.9977], ["Ga", 0.8212, 0.6586, 0.9966], ["Ga", 0.8356, 0.1691, 0.0052], ["N", 0.1794, 0.6703, 0.0129], ["N", 0.3316, 0.0087, 0.0129], ["N", 0.1671, 0.1675, 0.0126], ["N", 0.3258, 0.4896, 0.013], ["N", 0.5016, 0.8337, 0.0127], ["N", 0.5146, 0.3382, 0.014], ["N", 0.6637, 0.6738, 0.0124], ["N", 0.8426, 0.0033, 0.0125], ["N", 0.6603, 0.1563, 0.0127], ["N", 0.8333, 0.5022, 0.0123], ["N", 0.9929, 0.8225, 0.0131], ["N", 0.9954, 0.3432, 0.0138], ["Ga", 0.1683, 0.6648, 0.0523], ["Ga", 0.3351, 0.0031, 0.0524], ["Ga", 0.1666, 0.1668, 0.0516], ["Ga", 0.3306, 0.4986, 0.0524], ["Ga", 0.5004, 0.8333, 0.0515], ["Ga", 0.5025, 0.3328, 0.0528], ["Ga", 0.6684, 0.6697, 0.052], ["Ga", 0.8344, 0.9991, 0.0521], ["Ga", 0.6644, 0.1654, 0.0521], ["Ga", 0.8333, 0.5005, 0.0512], ["Ga", 0.9968, 0.8314, 0.0524], ["Ga", 0.0005, 0.3361, 0.0526], ["N", 0.0, 0.5, 0.0651], ["N", 0.1667, 0.8333, 0.0651], ["N", 0.0, 0.0, 0.0651], ["N", 0.1667, 0.3333, 0.0651], ["N", 0.3333, 0.6667, 0.0651], ["N", 0.3333, 0.1667, 0.0651], ["N", 0.5, 0.5, 0.0651], ["N", 0.6667, 0.8333, 0.0651], ["N", 0.5, 0.0, 0.0651], ["N", 0.6667, 0.3333, 0.0651], ["N", 0.8333, 0.6667, 0.0651], ["N", 0.8333, 0.1667, 0.0651], ["Ga", 0.0, 0.5, 0.1045], ["Ga", 0.1667, 0.8333, 0.1045], ["Ga", 0.0, 0.0, 0.1045], ["Ga", 0.1667, 0.3333, 0.1045], ["Ga", 0.3333, 0.6667, 0.1045], ["Ga", 0.3333, 0.1667, 0.1045], ["Ga", 0.5, 0.5, 0.1045], ["Ga", 0.6667, 0.8333, 0.1045], ["Ga", 0.5, 0.0, 0.1045], ["Ga", 0.6667, 0.3333, 0.1045], ["Ga", 0.8333, 0.6667, 0.1045], ["Ga", 0.8333, 0.1667, 0.1045], ["N", 0.1667, 0.6667, 0.1174], ["N", 0.3333, 1.0, 0.1174], ["N", 0.1667, 0.1667, 0.1174], ["N", 0.3333, 0.5, 0.1174], ["N", 0.5, 0.8333, 0.1174], ["N", 0.5, 0.3333, 0.1174], ["N", 0.6667, 0.6667, 0.1174], ["N", 0.8333, 1.0, 0.1174], ["N", 0.6667, 0.1667, 0.1174], ["N", 0.8333, 0.5, 0.1174], ["N", 0.0, 0.8333, 0.1174], ["N", 1.0, 0.3333, 0.1174], ["Ga", 0.1667, 0.6667, 0.1568], ["Ga", 0.3333, 1.0, 0.1568], ["Ga", 0.1667, 0.1667, 0.1568], ["Ga", 0.3333, 0.5, 0.1568], ["Ga", 0.5, 0.8333, 0.1568], ["Ga", 0.5, 0.3333, 0.1568], ["Ga", 0.6667, 0.6667, 0.1568], ["Ga", 0.8333, 1.0, 0.1568], ["Ga", 0.6667, 0.1667, 0.1568], ["Ga", 0.8333, 0.5, 0.1568], ["Ga", 0.0, 0.8333, 0.1568], ["Ga", 1.0, 0.3333, 0.1568], ["N", 0.0, 0.5, 0.1696], ["N", 0.1667, 0.8333, 0.1696], ["N", 0.0, 0.0, 0.1696], ["N", 0.1667, 0.3333, 0.1696], ["N", 0.3333, 0.6667, 0.1696], ["N", 0.3333, 0.1667, 0.1696], ["N", 0.5, 0.5, 0.1696], ["N", 0.6667, 0.8333, 0.1696], ["N", 0.5, 0.0, 0.1696], ["N", 0.6667, 0.3333, 0.1696], ["N", 0.8333, 0.6667, 0.1696], ["N", 0.8333, 0.1667, 0.1696], ["Ga", 0.0, 0.5, 0.209], ["Ga", 0.1667, 0.8333, 0.209], ["Ga", 0.0, 0.0, 0.209], ["Ga", 0.1667, 0.3333, 0.209], ["Ga", 0.3333, 0.6667, 0.209], ["Ga", 0.3333, 0.1667, 0.209], ["Ga", 0.5, 0.5, 0.209], ["Ga", 0.6667, 0.8333, 0.209], ["Ga", 0.5, 0.0, 0.209], ["Ga", 0.6667, 0.3333, 0.209], ["Ga", 0.8333, 0.6667, 0.209], ["Ga", 0.8333, 0.1667, 0.209], ["N", 0.1667, 0.6667, 0.2219], ["N", 0.3333, 1.0, 0.2219], ["N", 0.1667, 0.1667, 0.2219], ["N", 0.3333, 0.5, 0.2219], ["N", 0.5, 0.8333, 0.2219], ["N", 0.5, 0.3333, 0.2219], ["N", 0.6667, 0.6667, 0.2219], ["N", 0.8333, 1.0, 0.2219], ["N", 0.6667, 0.1667, 0.2219], ["N", 0.8333, 0.5, 0.2219], ["N", 0.0, 0.8333, 0.2219], ["N", 1.0, 0.3333, 0.2219], ["H", 0.3333, 1.0, 0.2424], ["H", 0.1667, 0.1667, 0.2424], ["H", 0.3333, 0.5, 0.2424], ["H", 0.5, 0.8333, 0.2424], ["H", 0.6667, 0.6667, 0.2424], ["H", 0.6667, 0.1667, 0.2424], ["H", 0.8333, 0.5, 0.2424], ["H", 0.0, 0.8333, 0.2424], ["H", 1.0, 0.3333, 0.2424], ["O", 0.6702, 0.8346, 0.6565], ["La", 0.6335, 0.5791, 0.8046], ["La", 0.1262, 0.6396, 0.8708], ["O", 0.759, 0.6335, 0.9617], ["O", 0.2712, 0.1193, 0.6588], ["O", 0.7499, 0.6507, 0.5988], ["O", 0.7193, 0.4191, 0.7909], ["O", 0.1489, 0.3081, 0.7246], ["Sr", 0.8552, 0.3819, 0.8261], ["Sr", 0.1692, 0.5038, 0.9374], ["O", 0.5923, 0.3845, 0.9136], ["Sr", 0.1562, 0.8289, 0.9396], ["O", 0.3385, 0.1969, 0.6023], ["Sr", 0.946, 0.2374, 0.7601], ["Sr", 0.1847, 0.5534, 0.7229], ["La", 0.7997, 0.6763, 0.8681], ["O", 0.8133, 0.4868, 0.864], ["La", 0.5617, 0.4459, 0.6204], ["O", 0.9589, 0.7887, 0.7862], ["O", 0.8177, 0.0199, 0.7326], ["O", 0.9597, 0.9685, 0.6034], ["La", 0.9085, 0.8738, 0.7458], ["O", 0.6815, 0.7633, 0.7719], ["O", 0.7125, 0.1747, 0.6704], ["La", 0.2613, 0.2085, 0.7507], ["O", 0.611, 0.7044, 0.9095], ["O", 0.2609, 0.7231, 0.9126], ["O", 0.9639, 0.0703, 0.9111], ["Sr", 0.6468, 0.2708, 0.7113], ["O", 0.0725, 0.2869, 0.9654], ["La", 0.6958, 0.8952, 0.6157], ["O", 0.6248, 0.1764, 0.8366], ["Sr", 0.7478, 0.6724, 0.6789], ["O", 0.2803, 0.0515, 0.9178], ["O", 0.1457, 0.9807, 0.729], ["O", 0.5457, 0.0868, 0.7457], ["Sr", 0.3173, 0.3521, 0.6865], ["La", 0.4974, 0.1616, 0.9362], ["O", 0.0904, 0.3237, 0.6563], ["O", 0.0447, 0.1051, 0.8449], ["O", 0.4202, 0.9488, 0.9637], ["O", 0.3146, 0.09, 0.7865], ["La", 0.1902, 0.9154, 0.6861], ["La", 0.4929, 0.8352, 0.9285], ["O", 0.3867, 0.2686, 0.9658], ["La", 0.392, 0.0287, 0.6248], ["O", 0.4008, 0.4688, 0.6446], ["La", 0.5526, 0.2861, 0.8671], ["Sr", 0.5433, 0.5607, 0.7397], ["Sr", 0.9043, 0.5577, 0.7573], ["O", 0.9456, 0.7462, 0.909], ["O", 0.4305, 0.8838, 0.7949], ["Sr", 0.2905, 0.8945, 0.7533], ["Sr", 0.9246, 0.2059, 0.6958], ["O", 0.6441, 0.2961, 0.6023], ["La", 0.1337, 0.165, 0.6282], ["La", 0.4972, 0.8464, 0.6869], ["O", 0.5512, 0.4727, 0.8468], ["Sr", 0.8414, 0.501, 0.9285], ["O", 0.4616, 0.332, 0.7211], ["La", 0.8402, 0.8521, 0.9332], ["La", 0.6148, 0.9281, 0.7621], ["O", 0.6956, 0.9079, 0.9622], ["La", 0.1418, 0.8228, 0.8114], ["Sr", 0.843, 0.1842, 0.9334], ["O", 0.1918, 0.8635, 0.6025], ["O", 0.0454, 0.7961, 0.8528], ["Sr", 0.5635, 0.9285, 0.8375], ["O", 0.7535, 0.0874, 0.7928], ["O", 0.4128, 0.4529, 0.7848], ["O", 0.6114, 0.0614, 0.9139], ["O", 0.9004, 0.3776, 0.7262], ["O", 0.6942, 0.7706, 0.8372], ["O", 0.3927, 0.6378, 0.9635], ["La", 0.8147, 0.3132, 0.6338], ["O", 0.4347, 0.6557, 0.5961], ["O", 0.3532, 0.8601, 0.6558], ["Sr", 0.28, 0.606, 0.8052], ["O", 0.4387, 0.6325, 0.7052], ["O", 0.981, 0.4, 0.9052], ["O", 0.8297, 0.1471, 0.604], ["O", 0.2985, 0.8059, 0.7106], ["Sr", 0.4261, 0.5748, 0.8693], ["Sr", 0.0673, 0.2745, 0.8782], ["O", 0.0319, 0.584, 0.9637], ["O", 0.3469, 0.7347, 0.8523], ["O", 0.0072, 0.5128, 0.606], ["O", 0.2185, 0.4241, 0.843], ["O", 0.7283, 0.4791, 0.6497], ["O", 0.9835, 0.802, 0.667], ["O", 0.0779, 0.1504, 0.7821], ["O", 0.5303, 0.9681, 0.5996], ["O", 0.1812, 0.3536, 0.6], ["O", 0.7918, 0.6578, 0.7263], ["La", 0.2472, 0.2512, 0.8205], ["O", 0.716, 0.2993, 0.9632], ["Sr", 0.9671, 0.7168, 0.6232], ["Sr", 0.1349, 0.0058, 0.8778], ["La", 0.2482, 0.5331, 0.6293], ["O", 0.3336, 0.1538, 0.8505], ["O", 0.0357, 0.961, 0.9641], ["Sr", 0.8866, 0.9688, 0.8115], ["Sr", 0.1756, 0.1784, 0.938], ["La", 0.5469, 0.1678, 0.7917], ["La", 0.5033, 0.5022, 0.9362], ["O", 0.0748, 0.5969, 0.8236], ["O", 0.1549, 0.6405, 0.765], ["O", 0.3026, 0.4128, 0.9108]]}, "definitions": "The barrier for holes is the channel's valence edge less the insulator's, and that for electrons is the insulator's conduction edge less the channel's. By our own rule, the glass's valence edge passes over one filled level for every 20 anions, which in oxides usually puts it 0.2 to 0.7 eV under the highest, and with nitrogen can put it further. Its conduction edge passes over up to as many empty levels that are spread over fewer than ten atoms.", "run_times": ["r²SCAN and HSE06 on the channel's crystal (4 atoms): 11 s on 16 vCPUs (Intel Xeon).", "melt, quench and vibrations of the glass with PET-MAD, 6 runs (99 atoms): 923 to 1,396 s each on 4 vCPUs (AMD EPYC, Intel Xeon).", "r²SCAN relaxation of the glass in the DFT code, 6 runs (99 atoms): 155 to 805 s each on 16 vCPUs (AMD EPYC, Intel Xeon).", "levels of the glass in the DFT code, once with HSE06 and twice with dielectric-dependent PBE0, 6 runs (99 atoms): 366 to 593 s each on 16 vCPUs (AMD EPYC).", "melt and quench of the insulator on the channel with PET-MAD, 10 runs (276 atoms): 1,069 to 6,337 s each on 16 vCPUs (AMD EPYC).", "r²SCAN relaxation of the stack in the DFT code, 10 runs (366 atoms): 748 to 1,651 s each on 16 vCPUs (Intel Xeon)."]}